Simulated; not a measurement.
{"formula": "Y3VO5(OH)3", "space_group": "P2_1/m", "property": "infrared spectrum", "method": {"name": "r²SCAN+U (U = 1 eV on V), from the harmonic vibrations at Γ and the Born charges, with those charges from Berry phases, and with the electronic permittivity in HSE06", "program": "dft", "known_error": "In our tests of r²SCAN on 200 measured infrared and Raman lines of 41 crystals, half of the frequencies were within 1.6% and nine in ten within 7%, soft ones worst, but no intensity was compared with a measurement; none of those tests was on a magnet."}, "notes": ["In our tests HSE06's electronic permittivity was 5% below the measured one in MnO, and 7 to 25% below PBEsol+U's in four oxides.", "By symmetry, the optical modes are 25Ag + 20Bg, seen in Raman spectra alone; and 19Au + 23Bu, seen in infrared spectra alone.", "Only a few kinds of bond are examined in naming a mode's motion, so it may also stretch others.", "The lines are at their harmonic, transverse frequencies. Stability away from Γ wasn't calculated. Intensities are areas, averaged over directions and for a mole of the formula as it's written. A relative one has the largest as 100, and is null where symmetry forbids the line. Brackets give the direction of the field that is absorbed. Only the main shares of the kinetic energy are given.", "Harmonic stretches of bonds to H lie several per cent above the real ones.", "The remaining notes are on the crystal's structure and ground state.", "r²SCAN+U can choose the wrong magnetic order, or give one to a crystal that really has none.", "A U can give moments to a compound with one d electron that really has none, as it does the metal SrVO₃, and VO₂, whose ions really pair."], "caution": "The crystal's structure or ground state is in some doubt; see the notes after the results.", "values": {"infrared_active_lines": 42, "strongest_line_cm-1": 548, "its_intensity_km_per_mol": 1071, "total_intensity_km_per_mol": 10627, "highest_polar_longitudinal_frequency_cm-1": 3762, "lines": [{"frequency_cm-1": 82, "symmetry": "Au (∥ b)", "relative_intensity": 4, "raman_active": false, "kinetic_energy": "Y 69%, O 28%"}, {"frequency_cm-1": 90, "symmetry": "Ag", "relative_intensity": null, "raman_active": true, "kinetic_energy": "O 42%, Y 38%, V 19%"}, {"frequency_cm-1": 107, "symmetry": "Au (∥ b)", "relative_intensity": 0, "raman_active": false, "kinetic_energy": "Y 72%, O 27%"}, {"frequency_cm-1": 120, "symmetry": "Bg", "relative_intensity": null, "raman_active": true, "kinetic_energy": "O 47%, Y 43%"}, {"frequency_cm-1": 121, "symmetry": "Ag", "relative_intensity": null, "raman_active": true, "kinetic_energy": "Y 60%, O 24%, V 16%"}, {"frequency_cm-1": 141, "symmetry": "Bu (⊥ b)", "relative_intensity": 3, "raman_active": false, "kinetic_energy": "Y 50%, O 44%"}, {"frequency_cm-1": 154, "symmetry": "Bg", "relative_intensity": null, "raman_active": true, "kinetic_energy": "Y 89%"}, {"frequency_cm-1": 160, "symmetry": "Au (∥ b)", "relative_intensity": 19, "raman_active": false, "kinetic_energy": "O 68%, Y 28%"}, {"frequency_cm-1": 161, "symmetry": "Ag", "relative_intensity": null, "raman_active": true, "kinetic_energy": "Y 82%, O 16%"}, {"frequency_cm-1": 165, "symmetry": "Bu (⊥ b)", "relative_intensity": 0, "raman_active": false, "kinetic_energy": "Y 67%, O 26%"}, {"frequency_cm-1": 178, "symmetry": "Bg", "relative_intensity": null, "raman_active": true, "kinetic_energy": "Y 70%, O 24%"}, {"frequency_cm-1": 184, "symmetry": "Au (∥ b)", "relative_intensity": 2, "raman_active": false, "kinetic_energy": "Y 71%, O 20%"}, {"frequency_cm-1": 184, "symmetry": "Ag", "relative_intensity": null, "raman_active": true, "kinetic_energy": "Y 66%, O 23%"}, {"frequency_cm-1": 188, "symmetry": "Bu (⊥ b)", "relative_intensity": 6, "raman_active": false, "kinetic_energy": "O 48%, Y 46%"}, {"frequency_cm-1": 192, "symmetry": "Ag", "relative_intensity": null, "raman_active": true, "kinetic_energy": "Y 79%"}, {"frequency_cm-1": 196, "symmetry": "Au (∥ b)", "relative_intensity": 8, "raman_active": false, "kinetic_energy": "O 68%, Y 20%", "motion": "shifts OH groups"}, {"frequency_cm-1": 200, "symmetry": "Bg", "relative_intensity": null, "raman_active": true, "kinetic_energy": "Y 90%"}, {"frequency_cm-1": 209, "symmetry": "Bu (⊥ b)", "relative_intensity": 10, "raman_active": false, "kinetic_energy": "Y 65%, O 18%, V 16%"}, {"frequency_cm-1": 214, "symmetry": "Ag", "relative_intensity": null, "raman_active": true, "kinetic_energy": "O 78%", "motion": "shifts OH groups"}, {"frequency_cm-1": 218, "symmetry": "Bg", "relative_intensity": null, "raman_active": true, "kinetic_energy": "Y 60%, O 39%"}, {"frequency_cm-1": 229, "symmetry": "Bg", "relative_intensity": null, "raman_active": true, "kinetic_energy": "O 79%", "motion": "shifts OH groups"}, {"frequency_cm-1": 229, "symmetry": "Bu (⊥ b)", "relative_intensity": 32, "raman_active": false, "kinetic_energy": "Y 46%, O 43%"}, {"frequency_cm-1": 239, "symmetry": "Ag", "relative_intensity": null, "raman_active": true, "kinetic_energy": "O 64%, Y 25%"}, {"frequency_cm-1": 253, "symmetry": "Au (∥ b)", "relative_intensity": 0, "raman_active": false, "kinetic_energy": "O 85%"}, {"frequency_cm-1": 254, "symmetry": "Ag", "relative_intensity": null, "raman_active": true, "kinetic_energy": "Y 64%, O 33%"}, {"frequency_cm-1": 265, "symmetry": "Bu (⊥ b)", "relative_intensity": 67, "raman_active": false, "kinetic_energy": "O 69%, Y 25%"}, {"frequency_cm-1": 266, "symmetry": "Au (∥ b)", "relative_intensity": 36, "raman_active": false, "kinetic_energy": "O 74%, Y 16%"}, {"frequency_cm-1": 271, "symmetry": "Ag", "relative_intensity": null, "raman_active": true, "kinetic_energy": "Y 40%, O 38%, V 22%"}, {"frequency_cm-1": 277, "symmetry": "Bu (⊥ b)", "relative_intensity": 20, "raman_active": false, "kinetic_energy": "O 55%, V 24%, Y 20%"}, {"frequency_cm-1": 279, "symmetry": "Bu (⊥ b)", "relative_intensity": 16, "raman_active": false, "kinetic_energy": "O 59%, Y 26%"}, {"frequency_cm-1": 280, "symmetry": "Au (∥ b)", "relative_intensity": 2, "raman_active": false, "kinetic_energy": "O 89%"}, {"frequency_cm-1": 293, "symmetry": "Bg", "relative_intensity": null, "raman_active": true, "kinetic_energy": "O 95%"}, {"frequency_cm-1": 294, "symmetry": "Bg", "relative_intensity": null, "raman_active": true, "kinetic_energy": "O 70%, V 26%"}, {"frequency_cm-1": 304, "symmetry": "Ag", "relative_intensity": null, "raman_active": true, "kinetic_energy": "O 78%"}, {"frequency_cm-1": 309, "symmetry": "Bu (⊥ b)", "relative_intensity": 18, "raman_active": false, "kinetic_energy": "O 78%, V 16%"}, {"frequency_cm-1": 313, "symmetry": "Bg", "relative_intensity": null, "raman_active": true, "kinetic_energy": "O 88%", "motion": "shifts OH groups"}, {"frequency_cm-1": 313, "symmetry": "Ag", "relative_intensity": null, "raman_active": true, "kinetic_energy": "O 89%"}, {"frequency_cm-1": 320, "symmetry": "Au (∥ b)", "relative_intensity": 28, "raman_active": false, "kinetic_energy": "O 83%"}, {"frequency_cm-1": 336, "symmetry": "Bg", "relative_intensity": null, "raman_active": true, "kinetic_energy": "O 72%, V 18%"}, {"frequency_cm-1": 338, "symmetry": "Bu (⊥ b)", "relative_intensity": 44, "raman_active": false, "kinetic_energy": "O 88%"}, {"frequency_cm-1": 346, "symmetry": "Au (∥ b)", "relative_intensity": 2, "raman_active": false, "kinetic_energy": "O 82%"}, {"frequency_cm-1": 365, "symmetry": "Bg", "relative_intensity": null, "raman_active": true, "kinetic_energy": "O 93%"}, {"frequency_cm-1": 371, "symmetry": "Au (∥ b)", "relative_intensity": 0, "raman_active": false, "kinetic_energy": "O 78%"}, {"frequency_cm-1": 378, "symmetry": "Ag", "relative_intensity": null, "raman_active": true, "kinetic_energy": "O 90%", "motion": "shifts OH groups"}, {"frequency_cm-1": 382, "symmetry": "Bg", "relative_intensity": null, "raman_active": true, "kinetic_energy": "O 95%"}, {"frequency_cm-1": 389, "symmetry": "Bu (⊥ b)", "relative_intensity": 14, "raman_active": false, "kinetic_energy": "O 86%"}, {"frequency_cm-1": 404, "symmetry": "Bu (⊥ b)", "relative_intensity": 37, "raman_active": false, "kinetic_energy": "O 81%", "motion": "shifts OH groups"}, {"frequency_cm-1": 406, "symmetry": "Ag", "relative_intensity": null, "raman_active": true, "kinetic_energy": "O 90%"}, {"frequency_cm-1": 419, "symmetry": "Au (∥ b)", "relative_intensity": 50, "raman_active": false, "kinetic_energy": "O 64%, H 20%"}, {"frequency_cm-1": 435, "symmetry": "Ag", "relative_intensity": null, "raman_active": true, "kinetic_energy": "O 91%", "motion": "shifts OH groups"}, {"frequency_cm-1": 436, "symmetry": "Bg", "relative_intensity": null, "raman_active": true, "kinetic_energy": "O 92%", "motion": "shifts OH groups"}, {"frequency_cm-1": 436, "symmetry": "Ag", "relative_intensity": null, "raman_active": true, "kinetic_energy": "O 87%"}, {"frequency_cm-1": 459, "symmetry": "Au (∥ b)", "relative_intensity": 25, "raman_active": false, "kinetic_energy": "O 84%", "motion": "stretches V–O"}, {"frequency_cm-1": 471, "symmetry": "Bu (⊥ b)", "relative_intensity": 34, "raman_active": false, "kinetic_energy": "O 84%"}, {"frequency_cm-1": 484, "symmetry": "Bu (⊥ b)", "relative_intensity": 35, "raman_active": false, "kinetic_energy": "O 82%"}, {"frequency_cm-1": 489, "symmetry": "Bg", "relative_intensity": null, "raman_active": true, "kinetic_energy": "O 98%"}, {"frequency_cm-1": 494, "symmetry": "Ag", "relative_intensity": null, "raman_active": true, "kinetic_energy": "O 65%, V 30%"}, {"frequency_cm-1": 498, "symmetry": "Au (∥ b)", "relative_intensity": 12, "raman_active": false, "kinetic_energy": "H 59%, O 37%", "motion": "turns OH groups"}, {"frequency_cm-1": 506, "symmetry": "Bg", "relative_intensity": null, "raman_active": true, "kinetic_energy": "O 92%", "motion": "stretches V–O"}, {"frequency_cm-1": 513, "symmetry": "Bu (⊥ b)", "relative_intensity": 47, "raman_active": false, "kinetic_energy": "O 56%, H 30%", "motion": "stretches V–O"}, {"frequency_cm-1": 523, "symmetry": "Au (∥ b)", "relative_intensity": 17, "raman_active": false, "kinetic_energy": "O 87%"}, {"frequency_cm-1": 548, "symmetry": "Bu (⊥ b)", "relative_intensity": 100, "raman_active": false, "kinetic_energy": "O 42%, H 41%, V 15%", "motion": "stretches V–O"}, {"frequency_cm-1": 559, "symmetry": "Ag", "relative_intensity": null, "raman_active": true, "kinetic_energy": "O 85%", "motion": "stretches V–O"}, {"frequency_cm-1": 567, "symmetry": "Ag", "relative_intensity": null, "raman_active": true, "kinetic_energy": "O 94%"}, {"frequency_cm-1": 575, "symmetry": "Au (∥ b)", "relative_intensity": 68, "raman_active": false, "kinetic_energy": "O 78%, V 20%", "motion": "stretches V–O"}, {"frequency_cm-1": 591, "symmetry": "Bu (⊥ b)", "relative_intensity": 1, "raman_active": false, "kinetic_energy": "O 94%"}, {"frequency_cm-1": 607, "symmetry": "Bg", "relative_intensity": null, "raman_active": true, "kinetic_energy": "H 73%, O 22%", "motion": "turns OH groups"}, {"frequency_cm-1": 632, "symmetry": "Ag", "relative_intensity": null, "raman_active": true, "kinetic_energy": "H 79%, O 16%", "motion": "turns OH groups"}, {"frequency_cm-1": 687, "symmetry": "Bu (⊥ b)", "relative_intensity": 7, "raman_active": false, "kinetic_energy": "O 77%", "motion": "stretches V–O"}, {"frequency_cm-1": 696, "symmetry": "Bg", "relative_intensity": null, "raman_active": true, "kinetic_energy": "O 57%, H 25%, V 17%", "motion": "stretches V–O"}, {"frequency_cm-1": 700, "symmetry": "Ag", "relative_intensity": null, "raman_active": true, "kinetic_energy": "O 85%", "motion": "stretches V–O"}, {"frequency_cm-1": 720, "symmetry": "Au (∥ b)", "relative_intensity": 5, "raman_active": false, "kinetic_energy": "H 90%", "motion": "turns OH groups"}, {"frequency_cm-1": 732, "symmetry": "Bu (⊥ b)", "relative_intensity": 1, "raman_active": false, "kinetic_energy": "H 78%, O 19%", "motion": "turns OH groups"}, {"frequency_cm-1": 779, "symmetry": "Ag", "relative_intensity": null, "raman_active": true, "kinetic_energy": "H 92%", "motion": "turns OH groups"}, {"frequency_cm-1": 789, "symmetry": "Bu (⊥ b)", "relative_intensity": 24, "raman_active": false, "kinetic_energy": "H 89%", "motion": "turns OH groups"}, {"frequency_cm-1": 818, "symmetry": "Bg", "relative_intensity": null, "raman_active": true, "kinetic_energy": "H 91%", "motion": "turns OH groups"}, {"frequency_cm-1": 841, "symmetry": "Ag", "relative_intensity": null, "raman_active": true, "kinetic_energy": "O 63%, H 24%", "motion": "stretches V–O"}, {"frequency_cm-1": 843, "symmetry": "Bu (⊥ b)", "relative_intensity": 79, "raman_active": false, "kinetic_energy": "O 75%, V 21%", "motion": "stretches V–O"}, {"frequency_cm-1": 855, "symmetry": "Au (∥ b)", "relative_intensity": 5, "raman_active": false, "kinetic_energy": "H 95%", "motion": "turns OH groups"}, {"frequency_cm-1": 859, "symmetry": "Ag", "relative_intensity": null, "raman_active": true, "kinetic_energy": "H 72%, O 20%", "motion": "turns OH groups"}, {"frequency_cm-1": 875, "symmetry": "Bg", "relative_intensity": null, "raman_active": true, "kinetic_energy": "H 95%", "motion": "turns OH groups"}, {"frequency_cm-1": 3624, "symmetry": "Ag", "relative_intensity": null, "raman_active": true, "kinetic_energy": "H 94%", "motion": "stretches O–H"}, {"frequency_cm-1": 3624, "symmetry": "Bu (⊥ b)", "relative_intensity": 46, "raman_active": false, "kinetic_energy": "H 94%", "motion": "stretches O–H"}, {"frequency_cm-1": 3744, "symmetry": "Bg", "relative_intensity": null, "raman_active": true, "kinetic_energy": "H 94%", "motion": "stretches O–H"}, {"frequency_cm-1": 3747, "symmetry": "Ag", "relative_intensity": null, "raman_active": true, "kinetic_energy": "H 94%", "motion": "stretches O–H"}, {"frequency_cm-1": 3751, "symmetry": "Au (∥ b)", "relative_intensity": 28, "raman_active": false, "kinetic_energy": "H 94%", "motion": "stretches O–H"}, {"frequency_cm-1": 3758, "symmetry": "Bu (⊥ b)", "relative_intensity": 35, "raman_active": false, "kinetic_energy": "H 94%", "motion": "stretches O–H"}]}, "structure": {"cell": {"a": 5.538, "b": 10.292, "c": 5.908, "beta": 105.21}, "sites": [["Y", "2e", 0.229, 0.25, 0.2035], ["Y", "4f", 0.3145, 0.0394, 0.6949], ["V", "2e", 0.8125, 0.25, 0.5399], ["O", "2e", 0.4309, 0.25, 0.894], ["O", "2e", 0.9309, 0.25, 0.8361], ["O", "4f", 0.004, 0.6251, 0.5971], ["O", "4f", 0.2715, 0.02, 0.0639], ["O", "4f", 0.4589, 0.6303, 0.5395], ["H", "2e", 0.6104, 0.25, 0.9139], ["H", "4f", 0.1569, 0.5451, 0.0907]], "relaxed_in": "r²SCAN+U (U = 1 eV on V)", "starting_structure": "a calculated one from the Materials Project"}, "ground_state": {"method": "r²SCAN+U", "program": "dft", "energy_above_hull_meV_per_atom": 0, "magnetic_order": "ferromagnetic", "kind_of_order_is_decided_in_this_method": false}, "notes_on_the_results": {"notes": ["The Born charges, as means over directions and each element's atoms, are 3.77 for Y, 3.41 for V, −2.01 for O and 0.46 for H. A line's dipole needn't follow from the mean Born charges, since their principal values run from −3.63 to −1.13 for O.", "The remaining notes are on the crystal's structure and ground state.", "The magnetic order is undecided, since the lowest states are too close to rank with confidence.", "The gap depends on the order: in r²SCAN+U and on the same k-points, another state, with opposed spins and no net moment, has a gap that is 0.07 eV wider."]}, "run_times": {"this_property": ["r²SCAN+U finite-difference Γ-point phonons with their ground state (30 atoms, 48 k-points, spin-polarised): 16 min on 16 vCPUs (AMD EPYC).", "r²SCAN+U single point with Berry-phase polarisation, 51 runs (30 atoms, 90 k-points, spin-polarised): 15 to 52 s each on 16 vCPUs, summing to 33 min.", "HSE06 single point (30 atoms, 12 k-points, spin-polarised): 3.9 min on 16 vCPUs (AMD EPYC).", "HSE06 DFPT permittivity and Born charges with their ground state (30 atoms, 12 k-points, further k-points of its own for the field's response, spin-polarised): 4.0 min on 32 vCPUs (AMD EPYC).", "Together these used 16 vCPU-hours."]}}